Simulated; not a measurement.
{"formula": "Rb3UPu2Te6", "space_group": "C2/m", "property": "effective masses", "method": {"name": "r²SCAN+rVV10 without spin–orbit coupling or phonons, as the bare bands' conductivity masses, averaged over each edge's carriers at 300 K", "program": "The DFT code and BoltzTraP2 26.3.1"}, "notes": ["A carrier's mass is the harmonic mean over directions.", "The distance to the next band is the least at one k-point, among the states within 0.1 eV of the edge.", "A density-of-states mass is that of one band with both spins which would hold as many carriers.", "The moments are held in their order, which a real crystal may have lost at 300 K. Another order, even of nearly the same energy, can halve or double a heavy mass.", "Values are capped at 50 mₑ. A heavier mass is only rough, and the interpolation's noise can make it far too light.", "In reality an actinide's 5f bands are much changed by spin–orbit coupling and by correlation, which are left out, so the figures for any edge that is made of them are only a rough guide.", "Coordinates of k are in the reciprocal axes of the conventional cell.", "The remaining notes are on the crystal's structure and ground state.", "A partly filled 5f shell has several states in r²SCAN, and a calculation can end in one that is up to 0.1 eV per atom above the lowest, with another gap and another ranking of the magnetic orders.", "The ground state's moments on uranium and plutonium are the spins alone, without the orbital moments that spin–orbit coupling brings. The real moments on uranium and plutonium, and their order, may be quite different, or they may vanish.", "Spin–orbit coupling, which is left out, splits the 5f bands of uranium and plutonium, and may change the band gap markedly.", "r²SCAN+rVV10 can choose the wrong magnetic order, or give one to a crystal that really has none."], "caution": "Some of these results are doubtful; see the notes after them.", "structure": {"cell": {"a": 7.96, "b": 13.95, "c": 8.798, "beta": 107.84}, "sites": [["Rb", "2a", 0, 0, 0], ["Rb", "4g", 0, 0.3331, 0], ["U", "2d", 0, 0.5, 0.5], ["Pu", "4h", 0, 0.1667, 0.5], ["Te", "4i", 0.2339, 0, 0.7049], ["Te", "8j", 0.2347, 0.3337, 0.7048]], "relaxed_in": "r²SCAN+rVV10", "starting_structure": "a calculated one from the Alexandria database"}, "values": {"electron_mass_mₑ": 10, "electron_masses_by_direction_mₑ": {"along b": 6.3, "along a": 7.8, "normal to the ab plane": "over 50"}, "electron_density_of_states_mass_mₑ": 6.5, "effective_density_of_conduction_states_at_300_K_per_cm3": 4.1e+20, "conduction_bottom_at": "zone-boundary point k = (0, 0, 0.5)", "distance_to_the_next_conduction_band_of_its_spin_eV": 0.01, "distance_to_the_conduction_bottom_of_the_other_spin_eV": 1.0, "hole_mass_mₑ": 3.4, "hole_masses_by_direction_mₑ": {"along a": 1.9, "along b": 2.9, "normal to the ab plane": 37}, "hole_density_of_states_mass_mₑ": 2.8, "effective_density_of_valence_states_at_300_K_per_cm3": 1.2e+20, "valence_top_at": "Γ", "distance_to_the_next_valence_band_of_its_spin_eV": 0.03, "distance_to_the_valence_top_of_the_other_spin_eV": 1.23}, "ground_state": {"method": "r²SCAN+rVV10", "program": "dft", "energy_above_hull_meV_per_atom": 1, "magnetic_order": "ferromagnetic", "kind_of_order_is_decided_in_this_method": false}, "notes_on_the_results": {"notes": ["The conduction band comes within 0.02 eV of its bottom at Γ too.", "Electrons, whose edge lies at the zone-boundary point k = (0, 0, 0.5): 6.28 mₑ along b, 7.85 along a and 310 normal to the ab plane, with a harmonic mean of 10.3. Their band comes within 0.02 eV of that edge at Γ, where the gap counts as direct. Their density-of-states mass, that of one band with both spins which would hold as many carriers as all their valleys do, is 6.46 mₑ. At the edge's own wavevector, the next band of its spin lies 0.06 eV higher. Among the states within 0.1 eV of the edge, that vertical distance falls to about 0.01 eV. The other spin's edge lies about 1.00 eV higher.", "HSE06 puts the conduction bottom at zone-boundary point k = (0.5, 0.5, −0.5), so the electrons' masses may differ from these.", "The gap of these bands, 0.13 eV, is well under HSE06's, 1.21, so their edges may be other states than the real ones, or have other shapes.", "The remaining notes are on the crystal's structure and ground state.", "The magnetic order is undecided, since the runs disagree on how the lowest states rank.", "The magnetic order is in doubt, since the runs that ranked the orders may have filled the orbitals differently.", "In r²SCAN+rVV10, a gap as narrow as this crystal's is often half the real one, or less."], "on_the_method": {"known_error": "We have no test on magnets or on bands as narrow as its electrons' and holes', whose masses depend strongly on the functional, and whose real carriers often hop as small polarons."}}, "run_times": {"this_property": ["r²SCAN+rVV10 single point with band energies, 6 runs (12 atoms, 192 k-points, spin-polarised): from 14 min (bands at 2 k-points) to 28 min (bands at 264 k-points) on 16 vCPUs, summing to 2.2 h.", "BoltzTraP2, band interpolation and Boltzmann transport (12 atoms, 7 bands, 521 irreducible k-points): 4 s on 4 vCPUs (AMD EPYC).", "Together these used 35 vCPU-hours."]}}